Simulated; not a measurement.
{"material": "amorphous Si₄O₅N₂", "defect": "Nb in place of Si", "method": "These results are calculated by density functional theory, in the hybrid HSE06 unless a key names another functional. The film is modelled by 6 periodic cells, with no surface, which were chosen from 32 for a low energy, a wide gap and few dangling bonds. First learned NEP potentials quenched them from the melt at about 4 K/ps and a chosen density, with springs against gas molecules, and the learned PET-MAD-S 1.6 annealed those. r²SCAN then aged each by keeping whichever of over 100 local disturbances lowered it, and r²SCAN+rVV10 relaxed it to zero stress. Plain r²SCAN then relaxed its atoms once more. Each site is a random Si atom of a cell. The film only relaxes about the defect, and isn't melted or annealed with it, so an impurity that was there during growth may be bonded otherwise. Our plane-wave PAW DFT code relaxed each charge at fixed volume and spin, first in r²SCAN (500 eV) from distorted starts and from the neighbouring charges' structures, and then in HSE06 (450 eV) from the best of those, at the k-point (¼, ¼, ¼), with Γ too for the band edges. Spin–orbit coupling and zero-point motion are left out. Charged cells have Kumagai and Oba's correction, and vertical levels that of Gake et al., both in our own code, with the film's dielectric constants from perturbation theory in r²SCAN, at Γ in one to three of its cells.", "known_error": "In our tests, mostly on vacancies, H and main-group guests in oxides and nitrides, a site's thermodynamic level in HSE06 moved by 0.05 eV in VASP at the same structures (root mean square), by 0.2 in a cell four times as large, and by 0.2 with 60% more starts, which moved a mean of six sites by 0.1. Most hardly moved, and a few by 1 eV or more. Those starts moved HSE06's vertical levels by 0.4 eV, and formation energies in both HSE06 and r²SCAN by 0.2, apart from two sites in Si₃N₄. Where we compared them, HSE06's gaps of such cells lay from about 1.5 eV under measured ones (SiO₂ and AlN) to about 1 over (Nb₂O₅), so whether a level near an edge is in a real film's gap isn't settled.", "check_against_measurements": "We found no measured level of an identified defect in an amorphous nitride. In HSE06, eleven vertical levels in amorphous oxides were 0.9 eV from measured absorption, photoemission and detrapping energies (root mean square), which misses our bar of 0.6, though an absorption also has the attraction that these leave out. The error in a change was 1.2 eV, against 2.1 for predicting none. HSE06's thermodynamic levels in two silicate glasses failed against redox potentials in melts: under 80% of pairs were in order, and changes were worse than predicting none. A melt compensates each charge and these cells don't, and the errors follow the defect's charge, by about 1 eV for each unit.", "warnings": ["Some of these results are doubtful; see the notes after them."], "definitions": "A level is the Fermi level at which two relaxed charges are equal in energy, whatever barrier lies between them. A vertical level keeps the atoms of its first charge, and has no attraction between electron and hole. Each method's edges are its own highest filled and lowest empty levels of the same cell with nothing added. They can be tail states, and they and the film's own traps can lie on the miscoordinated atoms that a fast quench leaves. U is the level at which a charge gains an electron less that at which it loses one. It is given only at sites where every carrier is on or beside the defect, and the spin on the Nb changes in both steps with no bond between anions made or broken, so its mean needn't be the difference of the mean levels. A carrier counts as spread if under about half of it lies in a sphere of 15 atoms' volume. So small a cell can't hold a shallow, hydrogen-like state. A state with no unpaired electron is spin-restricted. Each method has its own state of each charge, which is the lowest that it found, except that one with a spread carrier has to be 0.7 eV lower to count, and one with a carrier trapped elsewhere 0.5 eV. Charges that weren't tried can be lower, as the film itself can trap further carriers. A bond is any contact within 0.45 Å of the covalent radii's sum that no third atom bridges at over 80°. Formation energies have the Fermi level at the method's own valence edge, and exchange atoms with bcc Nb and Si. They leave out what the glass itself gained, where undoing the defect shows a gain. If the Nb held all the change, its formal valence would be the charge plus 4. An atom's spin or share is that in its Voronoi cell.", "charges_tried": ["+1", "0", "−1"], "site": "1 of 6", "place_angstrom": [11.48, 6.28, 0.26], "bonds_of_the_Si_that_was_there_in_r2scan": "O at 1.62, O at 1.65, N at 1.73, N at 1.77 Å", "the_host_cells_atoms_by_number_of_bonds_in_r2scan": {"N": {"3": 20}, "O": {"2": 50}, "Si": {"4": 40}}, "structure_before_relaxing_made_from_the_r2scan_host": {"lattice_angstrom": [[11.574, -0.04, 0.203], [-0.044, 11.236, -0.075], [0.204, -0.074, 11.599]], "positions_angstrom": {"N1": [2.67, 6.9, 1.96], "N2": [1.54, 3.91, 9.04], "N3": [3.67, 4.65, 10.01], "N4": [10.98, 0.37, 2.3], "N5": [0.62, 5.3, 3.11], "N6": [0.27, 7.25, 7.81], "N7": [1.15, 5.14, 0.28], "N8": [6.5, 8.74, 4.16], "N9": [10.29, 5.96, 1.54], "N10": [2.75, 3.07, 4.61], "N11": [1.92, 1.65, 2.44], "N12": [7.87, 10.14, 11.27], "N13": [1.7, 2.28, 6.72], "N14": [1.36, 7.11, 5.52], "N15": [8.42, 1.54, 7.54], "N16": [3.26, 4.47, 2.18], "N17": [1.49, 9.8, 2.0], "N18": [11.43, 2.34, 4.51], "N19": [8.1, 7.32, 2.9], "N20": [2.43, 0.16, 0.03], "O21": [5.03, 6.6, 9.18], "O22": [5.14, 10.23, 11.0], "O23": [9.09, 9.21, 4.62], "O24": [10.49, 8.68, 2.41], "O25": [7.11, 7.86, 7.9], "O26": [2.79, 9.64, 9.6], "O27": [0.71, 4.52, 5.67], "O28": [4.56, 1.7, 6.12], "O29": [4.95, 10.43, 5.58], "O30": [8.1, 6.98, 5.73], "O31": [11.71, 1.29, 11.48], "O32": [6.52, 8.1, 10.41], "O33": [8.93, 1.25, 0.52], "O34": [4.67, 2.24, 2.72], "O35": [6.33, 2.94, 8.44], "O36": [5.36, 6.6, 2.75], "O37": [9.65, 4.29, 3.81], "O38": [0.66, 7.75, 0.39], "O39": [8.67, 1.97, 4.79], "O40": [6.57, 4.82, 10.17], "O41": [9.39, 6.57, 8.12], "O42": [7.19, 5.27, 7.56], "O43": [3.96, 11.08, 2.03], "O44": [6.07, 8.76, 1.37], "O45": [10.72, 8.95, 6.55], "O46": [6.19, 0.11, 3.42], "O47": [8.95, 7.99, 0.44], "O48": [11.11, 3.14, 2.02], "O49": [4.96, 9.07, 8.33], "O50": [9.83, 3.55, 6.44], "O51": [6.29, 0.99, 0.99], "O52": [2.81, 6.11, 7.8], "O53": [3.79, 3.86, 7.25], "O54": [8.78, 3.76, 8.95], "O55": [-0.03, 10.13, 4.14], "O56": [10.63, 6.48, 5.3], "O57": [3.46, 11.07, 7.55], "O58": [9.87, 8.58, 9.67], "O59": [10.29, 10.28, -0.01], "O60": [2.61, 8.63, 7.2], "O61": [1.62, 1.22, 9.22], "O62": [2.36, 2.65, 11.34], "O63": [7.38, 11.01, 5.55], "O64": [10.97, 2.32, 8.45], "O65": [6.02, 0.39, 7.92], "O66": [7.38, 1.24, 10.1], "O67": [10.99, 6.29, 10.4], "O68": [3.18, 8.76, 0.27], "O69": [9.99, 0.11, 6.04], "O70": [4.81, 6.0, 0.34], "Si71": [4.82, 0.29, 6.83], "Si72": [9.46, 7.47, 1.89], "Si73": [10.55, 7.19, 9.12], "Si74": [10.32, 9.93, 5.36], "Si75": [7.99, 6.66, 7.31], "Si76": [7.72, 0.6, 11.55], "Si77": [3.31, 2.71, 6.21], "Si78": [10.71, 4.64, 2.61], "Si79": [1.83, 5.39, 1.9], "Si80": [1.97, 8.3, 1.23], "Si81": [9.33, 9.21, 11.08], "Si82": [0.55, 5.83, 4.74], "Si83": [7.03, 1.47, 8.54], "Si84": [4.16, 6.0, 1.83], "Si85": [5.09, 5.49, 10.39], "Si86": [9.56, 2.81, 7.87], "Si87": [7.22, 4.23, 8.8], "Si88": [0.19, 1.89, 2.67], "Si89": [10.39, 0.54, 0.69], "Si90": [3.44, 9.58, 8.15], "Si91": [3.52, 10.02, 10.98], "Si92": [2.18, 4.1, 10.68], "Si93": [6.43, 7.84, 2.67], "Si94": [6.4, 9.29, 11.47], "Si95": [2.42, 0.09, 1.76], "Si96": [11.45, 9.98, 2.73], "Si97": [1.88, 7.21, 7.16], "Si98": [5.89, 7.92, 8.93], "Si99": [1.03, 2.44, 8.3], "Si100": [5.31, 0.81, 2.28], "Si101": [11.34, 7.48, 6.39], "Si102": [2.99, 4.64, 8.42], "Si103": [8.55, 0.85, 5.99], "Si104": [1.13, 3.0, 5.26], "Si105": [1.7, 1.26, 10.84], "Si106": [8.04, 8.01, 4.49], "Si107": [6.23, 10.35, 4.61], "Si108": [3.19, 2.88, 2.95], "Si109": [9.87, 3.07, 4.88], "Nb110": [11.48, 6.28, 0.26]}}, "gap_in_hse06_ev": 5.95, "gap_in_r2scan_ev": 4.99, "levels": [{"charges": "+1/0", "above_valence_edge_in_hse06_ev": 2.71, "below_conduction_edge_in_hse06_ev": 3.24, "above_valence_edge_in_r2scan_ev": 2.15}, {"charges": "0/−1", "above_valence_edge_in_hse06_ev": 4.71, "below_conduction_edge_in_hse06_ev": 1.24, "above_valence_edge_in_r2scan_ev": 4.07}], "vertical_levels": [{"from_charge": "+1", "to_charge": "0", "above_valence_edge_in_hse06_ev": 3.75, "below_conduction_edge_in_hse06_ev": 2.2}, {"from_charge": "0", "to_charge": "+1", "above_valence_edge_in_hse06_ev": 1.67, "below_conduction_edge_in_hse06_ev": 4.28}, {"from_charge": "0", "to_charge": "−1", "above_valence_edge_in_hse06_ev": 5.75, "below_conduction_edge_in_hse06_ev": 0.2}, {"from_charge": "−1", "to_charge": "0", "above_valence_edge_in_hse06_ev": 3.66, "below_conduction_edge_in_hse06_ev": 2.29}], "u_by_charge_in_hse06_ev": {"0": 2.0}, "states_in_hse06": [{"charge": "+1", "unpaired_electrons": 0, "lowest_of_the_charges_tried_at_fermi_levels": "below 2.71 eV", "formation_energy_in_r2scan_ev": -0.43, "correction_included_in_hse06_ev": 0.47, "bonds_of_the_added_Nb": "O at 1.84, O at 1.85, N at 1.91, N at 1.96, O at 2.71 Å", "unpaired_electrons_tried_in_either_method": [0], "starts": {"HSE06": 1, "r²SCAN": 7}, "largest_force_ev_per_angstrom": 0.016, "relaxed_positions_of_atoms_that_moved_over_0.15_angstrom": {"N9": [10.19, 5.91, 1.66], "O25": [6.96, 7.8, 7.73], "O30": [7.98, 6.93, 5.57], "O32": [6.6, 8.16, 10.28], "O41": [9.3, 6.68, 7.87], "O47": [9.21, 7.93, 0.37], "O67": [10.72, 6.17, 10.09], "Si73": [10.41, 7.25, 8.89], "Si75": [7.87, 6.62, 7.14], "Nb110": [11.35, 6.28, 0.13]}}, {"charge": "0", "unpaired_electrons": 1, "carriers": "on or beside the defect", "lowest_of_the_charges_tried_at_fermi_levels": "above 2.71 eV and below 4.71 eV", "formation_energy_in_r2scan_ev": 1.72, "bonds_of_the_added_Nb": "O at 1.89, O at 1.90, N at 2.02, N at 2.04, O at 2.66 Å", "atoms_with_most_spin": [{"atom": "Nb110", "spin": 0.77}], "unpaired_electrons_tried_in_either_method": [1], "starts": {"HSE06": 1, "r²SCAN": 9}, "largest_force_ev_per_angstrom": 0.019, "relaxed_positions_of_atoms_that_moved_over_0.15_angstrom": {"N9": [10.18, 5.91, 1.67], "N19": [8.05, 7.45, 2.8], "O25": [6.91, 7.79, 7.68], "O30": [7.92, 6.9, 5.51], "O32": [6.62, 8.2, 10.23], "O38": [0.81, 7.89, 0.3], "O41": [9.28, 6.74, 7.77], "O47": [9.21, 7.96, 0.36], "O67": [10.5, 6.06, 10.05], "O68": [3.31, 8.83, 0.35], "Si73": [10.35, 7.19, 8.91], "Si75": [7.83, 6.62, 7.09], "Nb110": [11.32, 6.36, 0.04]}}, {"charge": "−1", "unpaired_electrons": 2, "carriers": "on or beside the defect", "lowest_of_the_charges_tried_at_fermi_levels": "above 4.71 eV", "formation_energy_in_r2scan_ev": 5.79, "correction_included_in_hse06_ev": 0.19, "bonds_of_the_added_Nb": "O at 1.97, O at 2.01, N at 2.07, N at 2.15, O at 2.67 Å", "atoms_with_most_spin": [{"atom": "Nb110", "spin": 1.51}], "other_minima": [{"uncorrected_energy_over_this_in_hse06_ev": 0.29, "unpaired_electrons": 0}], "unpaired_electrons_tried_in_either_method": [0, 2], "starts": {"HSE06": 2, "r²SCAN": 15}, "largest_force_ev_per_angstrom": 0.011, "relaxed_positions_of_atoms_that_moved_over_0.15_angstrom": {"N9": [10.09, 5.88, 1.71], "N19": [8.03, 7.48, 2.79], "O25": [6.96, 7.81, 7.72], "O30": [7.84, 6.88, 5.49], "O32": [6.59, 8.19, 10.26], "O38": [0.81, 7.85, 0.31], "O41": [9.36, 6.89, 7.61], "O47": [9.11, 7.96, 0.36], "O58": [9.75, 8.63, 9.55], "O67": [10.29, 6.03, 9.96], "O68": [3.31, 8.82, 0.35], "Si73": [10.33, 7.22, 8.91], "Si75": [7.86, 6.66, 7.07], "Nb110": [11.16, 6.3, -0.01]}}], "notes_on_the_results": {"warnings": ["HSE06 often shares a hole between two O in silica, as at five of our six sites of Al there, where spin resonance finds it on one."]}}